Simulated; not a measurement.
{"formula": "ZrTiO4", "space_group": "P1", "property": "band gap", "method": {"name": "HSE06, without phonons or spin–orbit coupling, but for the values that name the coupling", "program": "dft"}, "notes": ["Coordinates of k are in the reciprocal axes of the conventional cell."], "caution": "The crystal's structure or ground state is in some doubt; see the notes after the results.", "values": {"band_gap_eV": 4.41, "gap_type": "direct", "valence_top_at": "zone-boundary point k = (0, 0, 0.5)", "conduction_bottom_at": "zone-boundary point k = (0, 0, 0.5)", "least_direct_gap_eV": 4.41, "band_gap_with_spin_orbit_eV": 4.4}, "measured": ["Measured on ZrTiO4 (alloy, Pbcn): band gap 3.65 eV (diffuse reflectance at room temperature)."], "structure": {"cell": {"a": 4.911, "b": 5.388, "c": 10.003, "alpha": 94.71, "beta": 92.35, "gamma": 91.24}, "sites": [["Zr", "1a", 0, 0, 0], ["Zr", "1a", 0.0196, 0.0174, 0.5008], ["Zr", "1a", 0.4355, 0.5022, 0.0041], ["Zr", "1a", 0.9476, 0.577, 0.7198], ["Ti", "1a", -0.0239, 0.5894, 0.2366], ["Ti", "1a", 0.4733, 0.4774, 0.4781], ["Ti", "1a", 0.4938, 0.1166, 0.7422], ["Ti", "1a", 0.521, 0.0763, 0.2339], ["O", "1a", 0.177, 0.6934, 0.8918], ["O", "1a", 0.2146, 0.665, 0.3951], ["O", "1a", 0.2295, 0.8801, 0.6532], ["O", "1a", 0.177, 0.332, 0.1395], ["O", "1a", 0.2722, 0.8297, 0.145], ["O", "1a", 0.2344, 0.1976, 0.8783], ["O", "1a", 0.237, 0.3633, 0.6153], ["O", "1a", 0.3112, 0.1639, 0.3842], ["O", "1a", 0.6568, 0.1757, 0.0735], ["O", "1a", 0.6657, 0.4201, 0.8334], ["O", "1a", 0.7238, 0.2316, 0.594], ["O", "1a", 0.7102, 0.4109, 0.3192], ["O", "1a", 0.7397, 0.9183, 0.8191], ["O", "1a", 0.7392, 0.7098, 0.5561], ["O", "1a", 0.7993, 0.9163, 0.3145], ["O", "1a", 0.7855, 0.6845, 0.081]], "relaxed_in": "r²SCAN", "starting_structure": "a calculated one from the Materials Project"}, "ground_state": {"method": "r²SCAN", "program": "dft", "energy_above_hull_meV_per_atom": 21, "band_gap_eV": 3.19, "magnetic_order": "none"}, "notes_on_the_results": {"notes": ["The conduction bands are as low at a point near k = (0.03, −0.1, 0.29), to within 0.01 eV.", "The gap with spin–orbit coupling is HSE06's, less the 0.01 eV that the coupling takes from the gap in r²SCAN on this structure.", "The remaining notes are on the crystal's structure and ground state.", "The crystal's relaxation moved far from the starting structure.", "Another structure of this formula, one from Alexandria in space group P2/c, lies 17 meV per atom below the crystal."], "on_the_method": {"known_error": "In our tests on 35 oxides of early transition metals to which it gave over 4 eV, HSE06's gap was always wider than the measured one, mostly an edge of absorption, by 1.0 eV on average."}}, "run_times": {"this_property": ["HSE06 single point with band energies (24 atoms, 24 k-points, bands at 5 k-points): 50 s on 16 vCPUs (AMD EPYC).", "r²SCAN+SOC single point with band energies (24 atoms, 40 k-points, with a search for the band edges over many further k-points): 90 s on 16 vCPUs (AMD EPYC).", "Together these used 37 vCPU-minutes.", "Of these, the runs added for a study of the band edges with spin–orbit coupling (methods run: r²SCAN+SOC) used 24 vCPU-minutes.", "A calculation may also rest on runs that weren't added for it."]}}